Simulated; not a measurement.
{"formula": "C4H4BrCuO4PS", "space_group": "P2_1/c", "property": "magnetic ordering temperature, exchange couplings and magnons", "method": {"name": "r²SCAN+rVV10 fit to collinear orders' energies, with a classical Monte Carlo", "program": "The DFT code and UppASD 6.0.2", "known_error": "Our tests had too few crystals with such spins to give its error."}, "notes": ["These values belong to the calculated collinear order, which may well not be the real one, and another order would have others.", "The couplings are from the energies of collinear orders, with the relaxed crystal held. 16 runs were made, in cells of up to 128 atoms. The k-meshes have 6 to 12 points.", "This fit gave KCuF₃ five times its measured temperature, so with spins on Cu its temperatures may be far too high.", "The model leaves out anisotropy, which can hold a collinear order against a small gain.", "The Curie–Weiss temperature is much rougher than an ordering temperature, and can have the wrong sign where couplings compete.", "A coupling's neighbours are the number of such pairs that an atom of its first site has, on average.", "With the same couplings, quantum spins S would have mean-field and Curie–Weiss temperatures (S + 1)/S times as large as these classical ones.", "The remaining notes are on the crystal's structure and ground state.", "r²SCAN binds monovalent Cu in oxides too weakly against divalent Cu and the metal, by about 0.1 eV for each Cu atom in our test against measurement. So it makes Cu₂O unstable against CuO and Cu, though the real one is stable.", "Without a U, the gap in r²SCAN+rVV10 of a compound with moments on an open d shell can be several times too narrow.", "r²SCAN+rVV10 can choose the wrong magnetic order, or give one to a crystal that really has none."], "caution": "Some of these results are doubtful; see the notes after them.", "structure": {"cell": {"a": 13.375, "b": 7.752, "c": 7.62, "beta": 95.68}, "sites": [["Cu", "4e", -0.0204, -0.0929, 0.1981], ["H", "4e", 0.1322, 0.1443, 0.3664], ["H", "4e", 0.19, 0.1977, 0.7885], ["H", "4e", 0.2086, 0.0184, 0.0405], ["H", "4e", 0.4952, 0.7035, 0.1437], ["C", "4e", 0.2425, 0.7588, 0.5535], ["C", "4e", 0.2622, 0.5853, 0.559], ["C", "4e", 0.3338, 0.6465, 0.0884], ["C", "4e", 0.4183, 0.7449, 0.1168], ["P", "4e", 0.1168, 0.6589, 0.0215], ["O", "4e", 0.0435, 0.6882, 0.5074], ["O", "4e", 0.1047, 0.5554, 0.8475], ["O", "4e", 0.1081, 0.5429, 0.1793], ["O", "4e", 0.1437, 0.272, 0.3738], ["S", "4e", 0.3872, 0.5415, 0.6024], ["Br", "4e", 0.3429, 0.097, 0.5974]], "relaxed_in": "r²SCAN+rVV10", "starting_structure": "a measured one from the Crystallography Open Database"}, "values": {"neel_temperature_K": null, "mean_field_temperature_K": null, "curie_weiss_temperature_K": -0.22, "model_keeps_the_order": false, "magnon_bandwidth_meV": null, "mean_spins_with_what_they_induce_μB": {"Cu": 1.0}, "chief_couplings": [{"pair": "Cu–Cu", "distance_Å": 3.44, "neighbours": 1, "spins": "opposed", "J_meV": -0.09}, {"pair": "Cu–Cu", "distance_Å": 3.98, "neighbours": 2, "spins": "parallel", "J_meV": 0.18}, {"pair": "Cu–Cu", "distance_Å": 4.52, "neighbours": 2, "spins": "opposed", "J_meV": -0.23}, {"pair": "Cu–Cu", "distance_Å": 4.8, "neighbours": 1, "spins": "opposed", "J_meV": 0.49}, {"pair": "Cu–Cu", "distance_Å": 7.04, "neighbours": 1, "spins": "opposed", "J_meV": -0.36}]}, "ground_state": {"method": "r²SCAN+rVV10", "program": "dft", "energy_above_hull_meV_per_atom": 254, "magnetic_order": "antiferromagnetic", "kind_of_order_is_decided_in_this_method": false}, "notes_on_the_results": {"notes": ["They are fitted to E = −Σ J e·e over pairs of unit vectors, so a positive J favours parallel spins. There are 7 couplings, out to 13.0 Å, which take in those of longer bonds. Of the couplings, 2 are too small to tell from none, and taken as none. The fit misses the energies by 0.02 meV per spin, where those energies span 0.85 meV per spin.", "All of one atom's couplings add up to: Cu +0.77 meV. In such a sum each counts as positive where it favours this order. In the model, parallel spins lie 0.41 meV per spin above this order, with the structure held.", "Cooled in UppASD, the model ends in a spiral or canted state, 0.17 meV per spin below this order. That gain is 30.6% of the cooled state's energy. In that state the Cu–Cu pairs at 4.52 Å that are opposed in this order have a mean cosine of −0.45, and the Cu–Cu pairs at 4.80 Å that are opposed in this order have a mean cosine of +0.67.", "In a classical Monte Carlo (UppASD) the cooled state orders at 1.2 K, against 4.3 K in mean field. Since that state isn't the collinear order that was calculated, neither of its temperatures is given as a value. In one direction its order has next to no stiffness, since its layers or chains are hardly coupled or since couplings cancel, and a lone layer or chain of such spins never quite orders. So the Monte Carlo's figure is only an estimate: the temperature at which the order spreads across the finite sample that was simulated, or across one of its layers. Whether and where the real crystal orders would depend on its anisotropy and on quantum fluctuations, which are left out.", "The remaining notes are on the crystal's structure and ground state.", "The crystal's relaxation moved far from the starting structure.", "The magnetic order is undecided, since the lowest states are too close to rank with confidence.", "The gap depends on the order: in r²SCAN+rVV10 and on the same k-points, another state, with a net moment of 0.5 μB per formula unit, has a gap that is 0.05 eV narrower."]}, "run_times": {"this_property": ["r²SCAN+rVV10 single point, 16 runs (spin-polarised): from 17 s (64 atoms, 12 k-points) to 40 s (128 atoms, 8 k-points) on 16 vCPUs (AMD EPYC), summing to 7.3 min.", "UppASD, classical Heisenberg Monte Carlo temperature scan with the model's ground state (4 spins and 14 couplings per cell, supercells of some thousands of spins): 1.7 min on 16 vCPUs (AMD EPYC).", "Together these used 2.4 vCPU-hours."]}}